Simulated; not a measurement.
{"formula": "ScNi2B4", "space_group": "Immm", "property": "magnetic moments under pressure", "method": {"name": "r²SCAN, from cells of slightly less and more volume with the shape and atoms relaxed, at 0 K", "program": "dft", "known_error": "In our tests of r²SCAN on three strongly magnetic metals, the net moment's fall with pressure was within 12% of the measured one in two of them, but three times too small in YFe₂, and in 29 crystals whose d ln m/d ln V was 1 or more, another meta-GGA found no magnetic order in half, and typically differed by a factor of two in the rest."}, "caution": "The crystal's structure or ground state is in some doubt; see the notes after the results.", "structure": {"cell": {"a": 3.031, "b": 3.252, "c": 12.468}, "sites": [["Sc", "2a", 0, 0, 0], ["Ni", "4j", 0.5, 0, 0.1905], ["B", "4i", 0, 0, 0.4244], ["B", "4j", 0.5, 0, 0.3528]], "relaxed_in": "r²SCAN", "starting_structure": "a calculated one from the Alexandria database"}, "values": {"log_moment_slope_with_log_volume": null, "hydrostatic_bulk_modulus_GPa": 219}, "ground_state": {"method": "r²SCAN", "program": "dft", "energy_above_hull_meV_per_atom": 95, "magnetic_order": "ferromagnetic", "kind_of_order_is_decided_in_this_method": false}, "notes_on_the_results": {"notes": ["With 2% less and more volume (steps of 0.02 in ln V), and the shape and atoms relaxed, in the same magnetic order, the pressure changes by +4.56 and −4.19 GPa, which is a bulk modulus of 219 GPa. Each 1% of volume changes a by 0.31%, b by 0.42% and c by 0.27%.", "The moments are too weak for a slope, at 0.028 μB per atom. From the squeezed cell to the stretched one, the integral of the spin density's size is 0.000, 0.028 and 0.043 μB per atom.", "The remaining notes are on the crystal's structure and ground state.", "DFT often gives a metal weak moments that the real one lacks, so this one's may not be real."]}, "run_times": {"this_property": ["r²SCAN relaxation in a fixed cell, 7 runs (7 atoms, 1,600 k-points, spin-polarised): from 17 s (2 steps) to 34 s (4 steps) on 16 vCPUs (Intel Xeon), summing to 3.0 min."]}}